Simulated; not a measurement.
{"formula": "Cs5Fe3O6", "space_group": "P2_12_12_1", "property": "electric field gradients and quadrupole couplings", "method": {"name": "r²SCAN+U (U = 2.5 eV on Fe)", "program": "dft", "known_error": "In our tests on 74 crystals, none a known magnet or with a U, 83 quadrupole couplings lay typically 10% from the measured ones, but small ones can be far off, and in four salts with nearly degenerate d orbitals Fe's Mössbauer splittings were mostly 1.6 to 3 times too large."}, "notes": ["The gradients are for atoms at rest. Vzz is the tensor's principal value of largest size. A coupling is the size of eQVzz/h, for the isotope's tabulated quadrupole moment Q (Stone, IAEA, INDC(NDS)-0833, 2021). A site's number counts its element's sites in the structure's order.", "The gradients are those of the magnetic state, whose order, uneven filling of the orbitals or slight distortion can give a site a gradient or an asymmetry that the structure's symmetry forbids. Where it makes a site's atoms differ, the largest is given. An NQR line leaves out the hyperfine field of that order, which would split it.", "The remaining notes are on the crystal's structure and ground state.", "In our tests on oxides, the gap in r²SCAN with a U missed measured ones by 0.5 eV on average, and was about as often too wide as too narrow.", "r²SCAN+U can choose the wrong magnetic order, or give one to a crystal that really has none."], "caution": "Some of these results are doubtful; see the notes after them.", "structure": {"cell": {"a": 8.011, "b": 9.393, "c": 17.192}, "sites": [["Cs", "4a", 0.0223, 0.2282, 0.1092], ["Cs", "4a", 0.0146, 0.7913, 0.1573], ["Cs", "4a", 0.0453, 0.306, 0.8859], ["Cs", "4a", 0.1986, 0.5141, 0.709], ["Cs", "4a", 0.2602, 0.9316, 0.9736], ["Fe", "4a", -0.0073, 0.2, 0.6347], ["Fe", "4a", 0.2114, 0.4627, 0.5057], ["Fe", "4a", 0.232, 0.9666, 0.7578], ["O", "4a", 0.0711, 0.9833, 0.3047], ["O", "4a", 0.1028, 0.8053, 0.7833], ["O", "4a", 0.1052, 0.322, 0.5655], ["O", "4a", 0.1464, 0.0624, 0.6697], ["O", "4a", 0.185, 0.606, 0.915], ["O", "4a", 0.2033, 0.6547, 0.5258]], "relaxed_in": "r²SCAN+U (U = 2.5 eV on Fe)", "starting_structure": "a calculated one from the Materials Cloud three-dimensional crystals database, as copied in the data set Massive Atomic Diversity"}, "values": {"sites": {"Cs1": {"Vzz_1e21_V_per_m2": -6.35, "asymmetry": 0.99, "isotope": "133Cs", "quadrupole_coupling_size_MHz": 0.527, "highest_NQR_line_MHz": 0.101}, "Cs2": {"Vzz_1e21_V_per_m2": -10.9, "asymmetry": 0.59, "isotope": "133Cs", "quadrupole_coupling_size_MHz": 0.905, "highest_NQR_line_MHz": 0.187}, "Cs3": {"Vzz_1e21_V_per_m2": 11.0, "asymmetry": 0.09, "isotope": "133Cs", "quadrupole_coupling_size_MHz": 0.916, "highest_NQR_line_MHz": 0.196}, "Cs4": {"Vzz_1e21_V_per_m2": 13.6, "asymmetry": 0.3, "isotope": "133Cs", "quadrupole_coupling_size_MHz": 1.12, "highest_NQR_line_MHz": 0.239}, "Cs5": {"Vzz_1e21_V_per_m2": 6.34, "asymmetry": 0.93, "isotope": "133Cs", "quadrupole_coupling_size_MHz": 0.526, "highest_NQR_line_MHz": 0.102}, "Fe1": {"Vzz_1e21_V_per_m2": 1.38, "asymmetry": 0.83}, "Fe2": {"Vzz_1e21_V_per_m2": -5.58, "asymmetry": 0.96}, "Fe3": {"Vzz_1e21_V_per_m2": -6.02, "asymmetry": 0.79}, "O1": {"Vzz_1e21_V_per_m2": -2.1, "asymmetry": 0.47, "Vzz_axis": "at 84° to its shortest bond (to Fe)", "isotope": "17O", "quadrupole_coupling_size_MHz": 1.3, "highest_NQR_line_MHz": 0.374}, "O2": {"Vzz_1e21_V_per_m2": 3.85, "asymmetry": 0.36, "Vzz_axis": "at 18° to its shortest bond (to Fe)", "isotope": "17O", "quadrupole_coupling_size_MHz": 2.38, "highest_NQR_line_MHz": 0.698}, "O3": {"Vzz_1e21_V_per_m2": 4.18, "asymmetry": 0.39, "Vzz_axis": "towards a neighbouring Fe", "isotope": "17O", "quadrupole_coupling_size_MHz": 2.59, "highest_NQR_line_MHz": 0.756}, "O4": {"Vzz_1e21_V_per_m2": 3.75, "asymmetry": 0.85, "Vzz_axis": "towards a neighbouring Fe", "isotope": "17O", "quadrupole_coupling_size_MHz": 2.32, "highest_NQR_line_MHz": 0.629}, "O5": {"Vzz_1e21_V_per_m2": 3.8, "asymmetry": 0.57, "Vzz_axis": "towards a neighbouring Fe", "isotope": "17O", "quadrupole_coupling_size_MHz": 2.36, "highest_NQR_line_MHz": 0.669}, "O6": {"Vzz_1e21_V_per_m2": 2.88, "asymmetry": 0.35, "Vzz_axis": "along b (towards a neighbouring Fe)", "isotope": "17O", "quadrupole_coupling_size_MHz": 1.78, "highest_NQR_line_MHz": 0.522}}}, "ground_state": {"method": "r²SCAN+U", "program": "dft", "energy_above_hull_meV_per_atom": 1, "magnetic_order": "ferrimagnetic"}, "notes_on_the_results": {"notes": ["By Löwdin's projections, O2's p orbital along the axis of Vzz holds 1.66 electrons, and the two across it 1.73 each on average; O3's p orbital along the axis of Vzz holds 1.65 electrons, and the two across it 1.73 each on average; O5's p orbital along the axis of Vzz holds 1.65 electrons, and the two across it 1.73 each on average. These counts move charge from anions to cations, so they compare only between sites with like neighbours, and to about 0.03 electron. In our tests an imbalance of under 0.2 electron followed the gradient poorly.", "Where the asymmetry is near 1, Vzz's sign and axis say little.", "The remaining notes are on the crystal's structure and ground state.", "The electrons with a U may settle in several states, and this is the lowest that a search found in this cell."]}, "run_times": {"this_property": ["r²SCAN+U single point with electric field gradients (56 atoms, 36 k-points, spin-polarised): 7.4 min on 16 vCPUs (Intel Xeon).", "r²SCAN+U single point (56 atoms, 36 k-points, spin-polarised): 9.6 min on 16 vCPUs (Intel Xeon).", "Together these used 4.5 vCPU-hours."]}}